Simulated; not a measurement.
{"fragment": "Ir(EtCp)", "formula": "IrC7H9", "abbreviations": {"EtCp": "ethylcyclopentadienyl, C7H9"}, "face": "Ir(111)", "about": "Part of a network of reactions for the thermal atomic layer deposition of Ir on itself. The slab was cut from the crystal at rev-vdW-DF2's lattice (a = 3.859 Å), and is 11.1 Å thick, with its lowest 67% of atoms held. In rev-vdW-DF2's tests of this slab with Cl, CO and an adatom, a finer k-mesh than the energies' moved an energy of adsorption by up to 0.02 eV (1.0%), a wider cell (where the site was the same) by 0.05 eV (2.3%), and more held layers by 0.06 eV (2.9%), where the percentages are of those energies' mean size.", "method": "Plane-wave PAW DFT. rev-vdW-DF2 made the structures and vibrations, from starts that learned potentials proposed, and r²SCAN+rVV10, optB88-vdW and RPBE are single points on those structures. optB88-vdW is close kin to rev-vdW-DF2, so their agreement shows little, and RPBE has no dispersion, so it binds large fragments too weakly. A star marks what is adsorbed. Each fragment is alone in its cell on a clean face, where a film that grows is crowded and rough. Energies are electronic, with no zero-point energy unless they say so. The slab is Ir96, with its lowest 64 atoms held, in a cell of 1.03 nm² by 30 Å, with a dipole correction. Its k-mesh is 2×2 shifted for structures and 3×3 shifted for energies, which are extrapolated from a Gaussian smearing of 0.2 eV. Each energy had a search for lower electronic states. rev-vdW-DF2's also tested for a magnet, and the other methods have spin only where it found one. Free molecules and solids were relaxed in rev-vdW-DF2 too, in cells and meshes of their own, and each method has one cutoff for them and the slab. Atoms count as bonded within 1.22 times the sum of their covalent radii plus 0.1 Å, and hollows of different stacking aren't told apart. Wavenumbers are with the slab held still, so by the reduced mass the stretch of a bond to one of its atoms is too low, by up to about half where that atom is much the lighter.", "search": "The learned potential PET-MAD relaxed 64 starts, which were made by docking it at random sites. It then tried 32 changes to the lowest. Another learned potential relaxed 96 more starts. DFT relaxed 3 of the proposed structures.", "known_errors": ["Against 9 binding energies of H, O and small molecules on Ru, Rh and Ir, derived from measurements, the mean absolute error was 0.33 eV (29% of the mean size) in rev-vdW-DF2, 0.49 (43%) in r²SCAN+rVV10, 0.33 (29%) in optB88-vdW and 0.29 (25%) in RPBE. In rev-vdW-DF2, all of them were too strong. RPBE's error is mostly that of NH₃ and two alkanes, which it binds too weakly or not at all. In rev-vdW-DF2, 7 differences between them of over 0.2 eV (0.61 on average) were 25% off, and 100% had the right sign. So rev-vdW-DF2 missed our pass mark (0.2 eV and 25%, with differences under 50% off and 85% right in sign). Trends between faces are barely tested. No measured case had a halogen, a precursor or a large ligand, or was on Mo or a compound.", "In all 26 whole reactions that were checked against tabulated enthalpies (of metal halides, carbonyls and RuO₄), all four methods put the way from the gaseous precursor to the film too far uphill, by a mean 1.6 to 1.9 eV a molecule (47% to 57% of the mean size). Their spread doesn't show this error, and how it's shared among the steps is unknown.", "A random 75 early fragments were searched again, about three times as hard and from another seed. In rev-vdW-DF2 that found a state over 0.1 eV lower (3% of a mean formation energy) in 6 of them, by at most 0.8 eV. The larger ones among them had had about 50 to 65 starts on PET-MAD, where later ones have 112."], "formation_energy_eV": {"reaction": "Ir(solid) + 7 CH4(g) → Ir(EtCp)* + 9.5 H2(g)", "rev-vdW-DF2": 5.8, "r²SCAN+rVV10": 6.41, "optB88-vdW": 5.73, "RPBE": 7.6, "range": "1.87 eV, 29% of their mean size (0.68 eV without RPBE)", "signs": "agree"}, "in_rev-vdW-DF2": {"bonded": "Ir to 3 Ir", "bonds_to_the_slab_Å": {"Ir1–Ir(s)": [2.53, 2.54, 2.54]}, "own_bonds_Å": {"C2–C6": 1.53, "Ir1–C9": 2.25, "C6–C9": 1.5, "Ir1–C10": 2.22, "C9–C10": 1.44, "Ir1–C12": 2.23, "C10–C12": 1.44, "Ir1–C14": 2.22, "C12–C14": 1.44, "Ir1–C16": 2.23, "C9–C16": 1.44, "C14–C16": 1.44}, "bader_charge_e": 0.3, "bader_charges_e": {"Ir1": 0.25, "C2": 0.02, "C6": 0.07, "C9": -0.06, "C10": -0.09, "C12": -0.08, "C14": -0.08, "C16": -0.09}, "work_function_eV": {"clean": 5.75, "with_it": 4.33}, "d_band_centre_of_the_bonded_atoms_when_clean_eV": -2.13, "largest_move_of_a_slab_atom_Å": 0.11, "wavenumbers_cm-1": "31 46 49 62 69 98 128 155 216 250 308 314 365 423 549 562 607 756 806 809 823 862 881 883 969 1009 1029 1040 1047 1058 1186 1212 1243 1291 1334 1352 1361 1377 1410 1436 1442 1450 2901 2918 2926 2985 3016 3135 3142 3149 3156", "poses_and_their_eV_above_it_on_the_structures_mesh": [["Ir to 3 Ir", 0.0], ["Ir to 3 Ir", 0.04]], "structure_Å": "Ir1 0.00 0.00 1.97; C2 -1.96 -3.07 3.74; H3 -2.09 -4.16 3.74; H4 -2.36 -2.69 2.79; H5 -2.57 -2.65 4.56; C6 -0.49 -2.70 3.90; H7 0.11 -3.21 3.13; H8 -0.11 -3.08 4.87; C9 -0.20 -1.23 3.85; C10 1.11 -0.63 3.78; H11 2.05 -1.18 3.71; C12 0.97 0.80 3.81; H13 1.78 1.52 3.75; C14 -0.43 1.10 3.85; H15 -0.87 2.09 3.83; C16 -1.15 -0.15 3.87; H17 -2.23 -0.25 3.87; Ir(s) -1.44 -0.82 0.05; Ir(s) -0.01 1.67 0.05; Ir(s) 1.44 -0.83 0.05"}, "run_times": ["a search for a fragment's poses with the learned potential PET-MAD (113 atoms): 381 s on 16 vCPUs (AMD EPYC).", "relaxations with a learned potential, and not DFT (113 atoms): 24 s on one shared H100.", "rev-vdW-DF2 relaxation of a slab, 4 runs (96 to 113 atoms): 58 to 605 s each on 16 vCPUs (AMD EPYC).", "rev-vdW-DF2 single point on a slab, with a search for lower electronic states, 3 runs (96 to 113 atoms): 37 to 456 s each on 16 vCPUs (AMD EPYC).", "r²SCAN+rVV10 single point on a slab, with a search for lower electronic states, 2 runs (96 to 113 atoms): 276 to 296 s each on 16 vCPUs (AMD EPYC).", "optB88-vdW single point on a slab, with a search for lower electronic states, 2 runs (96 to 113 atoms): 70 to 83 s each on 16 vCPUs (AMD EPYC).", "RPBE single point on a slab, with a search for lower electronic states, 2 runs (96 to 113 atoms): 52 to 56 s each on 16 vCPUs (AMD EPYC).", "rev-vdW-DF2 force constants of an adsorbate by finite differences in the DFT code, 3 runs (113 atoms): 667 to 835 s each on 16 vCPUs (AMD EPYC)."]}